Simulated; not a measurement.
{"formula": "TlRuO4Cl", "space_group": "C2/m", "property": "refractive index and optical absorption", "method": {"name": "r²SCAN+rVV10 by independent particles, moved to HSE06's gap, without excitons, local fields, phonons or spin–orbit coupling", "program": "dft", "known_error": "In our tests on 54 crystals with direct gaps over 1.2 eV, it missed the refractive index measured below the gap by 3% on average, while Abbe numbers were about a quarter too high, and absorption near the edge was often only half the measured."}, "notes": ["Local fields would lower the index and the absorption most for light polarised perpendicular to its layers. In our tests on four layered semiconductors, that index less the one within the layers was 0.2 to 0.6 too high, so a large birefringence may be half the real one, and a small one many times too small or of the wrong sign. If p, d or f levels of Tl form a band edge, spin–orbit coupling mixes them, which can brighten a weak or forbidden transition, though not one that parity forbids, and can shrink the spread between polarisations.", "The onsets share the error of HSE06's gap. In our tests on 13 compounds of Ru, Rh or Os without moments, to which it gave under 2.3 eV, HSE06's gap was always wider than the measured one, by 0.35 eV on average.", "In our tests on five halides of Tl or Pb, HSE06's gap with the coupling was 0.4 to 1.0 eV narrower than the measured one.", "Coordinates of k are in the reciprocal axes of the conventional cell."], "caution": "The crystal's structure or ground state is in some doubt; see the notes after the results.", "values": {"refractive_index_at_long_wavelengths": 2.58, "electronic_permittivity": 6.95, "refractive_index_at_589_nm": 3.19, "refractive_index_at_589_nm_by_polarisation": {"along b": 2.18, "at 47° from a": 2.37, "at 35° from c": 5.02}, "birefringence_at_long_wavelengths": 1.275, "birefringence_at_589_nm": 2.839, "abbe_number": null, "onset_of_direct_absorption_at_1_per_μm_eV": 1.56, "onset_above_band_gap_eV": 0.15, "onset_of_direct_absorption_at_10_per_μm_eV": 1.93, "direct_absorption_at_589_nm_per_μm": 15, "efficiency_of_an_ideal_solar_cell_0.5_μm_thick_by_direct_absorption_percent": 28.2}, "structure": {"cell": {"a": 11.171, "b": 7.229, "c": 6.692, "beta": 102.27}, "sites": [["Tl", "4i", 0.1847, 0, 0.0425], ["Ru", "4i", 0.3633, 0, 0.7088], ["Cl", "4i", 0.0234, 0, 0.2666], ["O", "4i", 0.2985, 0, 0.4567], ["O", "4i", 0.4833, 0, 0.2112], ["O", "8j", 0.2056, 0.3282, 0.1616]], "relaxed_in": "r²SCAN+rVV10", "starting_structure": "a calculated one from the Alexandria database"}, "ground_state": {"method": "r²SCAN+rVV10", "program": "dft", "energy_above_hull_meV_per_atom": 141, "magnetic_order": "none"}, "notes_on_the_results": {"notes": ["Every transition is moved up by 0.58 eV, which makes the least direct gap 1.47 eV, as in HSE06. The band gap in HSE06 is 1.42 eV, and without phonons nothing is absorbed between the two.", "The transition across r²SCAN+rVV10's least direct gap, at a point near k = (0.36, 0, −0.37), is forbidden or nearly so: its Kane energy 2|p|²/m is under 0.01 eV. The first transition at that point whose mean Kane energy is 1 eV or more lies 2.37 eV higher.", "Some polarisation reaches 1 per μm at 1.53 eV, and at 1.71 eV all of them do, a spread of 0.18 eV. The first polarisation lies at 33° from a and the last at 44° from c, 88° apart.", "Up to 8 eV, the mean ε₂, smoothed by 0.1 eV, has peaks of 9.3 at 2.3 eV, 8.7 at 3.9 eV and 5.7 at 6.2 eV.", "Light of 589 nm lies above the direct gap, so the index there is the real part of a complex one, which we haven't tested and which can change fast with the wavelength. The mean index doesn't rise from 656 nm to 486, where it is 3.24 and 2.68, so it has no Abbe number.", "The mean indices, the absorption, its onsets and the efficiency are from n and k averaged over the three principal polarisations, whose permittivities are the eigenvalues of the complex tensor. The electronic permittivity is the mean of those eigenvalues in the static limit, and so needn't be the mean index squared. At 589 nm the three polarisations have indices of 2.18, 2.39 and 5.01, and coefficients 4πk/λ of 2.2, 1.9 and 42 per μm. The principal polarisations aren't all linear here, so their indices differ from those of linear ones, which give the birefringence. The onsets that are given for single polarisations are for linear ones, which needn't be these. Where the polarisations differ much, a real film or powder can be far from their mean, depending on its grains' size and orientation.", "Sunlight (AM1.5G) offers 32.3 mA/cm² above the band gap of 1.42 eV, of which a film 500 nm thick on a mirror, with no reflection at its front, absorbs 27.5 by direct transitions. With only the radiative loss of a perfect absorber with that gap, a film's efficiency would be 28.2%.", "The remaining notes are on the crystal's structure and ground state.", "At its size, the gap in r²SCAN+rVV10 is typically 20 to 40% too narrow, by our tests, and can be under half the real one."]}, "run_times": {"this_property": ["HSE06 single point with band energies (14 atoms, 4×4×4 k-mesh, bands at 3 k-points): 34 s on 16 vCPUs (Intel Xeon).", "r²SCAN+rVV10 single point with independent-particle optics (14 atoms, 144 k-points, 72-point k-mesh for the optics, 122 bands, k·p interpolation between the k-points): 33 s on 16 vCPUs (Intel Xeon).", "r²SCAN+rVV10 single point with independent-particle optics (14 atoms, 144 k-points, 1 k-point for the optics, 30 empty bands): 9 s on 16 vCPUs (AMD EPYC).", "Together these used 20 vCPU-minutes."]}}